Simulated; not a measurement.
{"formula": "KNa3Au2Sb2", "space_group": "Pm", "property": "Mössbauer parameters", "of": {"nucleus": "121Sb"}, "method": {"name": "r²SCAN+rVV10", "program": "dft", "known_error": "In our tests its isomer shifts missed 16 measured ones by 0.5 mm/s on average, and its quadrupole couplings missed 83 measured ones of various elements, three of them Sb's, by 10% in the median."}, "notes": ["The parameters are for atoms at rest. Velocities are for the γ ray of 37.13 keV. The coupling is eQVzz, for the ground level's tabulated quadrupole moment Q of −543 mb (Stone, IAEA, INDC(NDS)-0833, 2021). A site's number counts its element's sites in the structure's order.", "The isomer shift is against InSb, from the density at the nucleus by a straight line that is fitted to the measured shifts of 16 sites. In our tests that line put InSb itself at +0.47 mm/s, and not at zero. How well it ranks similar crystals hasn't been tested.", "Spin–orbit coupling is left out, which can move the gradients at and beside Au and Sb. In our tests it moved some heavy elements' by next to nothing, and Bi's in Bi₂Se₃ by over half.", "Where the asymmetry is near 1, the signs and Vzz's axis say little.", "The remaining notes are on the crystal's structure and ground state.", "Without spin–orbit coupling, a narrow gap in r²SCAN+rVV10 of a compound of Sb, Te, Hg or Tl can be too wide as well as too narrow.", "With spin–orbit coupling a gap in r²SCAN+rVV10 is usually too narrow, so it needn't be nearer the real one than the gap without."], "values": {"sites": {"Sb1": {"isomer_shift_mm_per_s": 0.87, "quadrupole_coupling_mm_per_s": 7.29, "Vzz_1e21_V_per_m2": -16.6, "asymmetry": 0.1, "Vzz_axis": "at 83° to its shortest bond (to Au)"}, "Sb2": {"isomer_shift_mm_per_s": 0.88, "quadrupole_coupling_mm_per_s": -4.48, "Vzz_1e21_V_per_m2": 10.2, "asymmetry": 0.96, "Vzz_axis": "at 33° to its shortest bond (to Au)"}}, "mean_isomer_shift_mm_per_s": 0.87}, "structure": {"cell": {"a": 5.863, "b": 5.923, "c": 6.429, "beta": 103.01}, "sites": [["K", "1a", 0, 0, 0], ["Na", "1a", 0.3685, 0, 0.6616], ["Na", "1b", 0.071, 0.5, 0.3189], ["Na", "1b", 0.699, 0.5, 0.6452], ["Au", "2c", 0.5422, 0.2531, 0.1614], ["Sb", "1a", 0.8106, 0, 0.4618], ["Sb", "1b", 0.2622, 0.5, 0.8605]], "relaxed_in": "r²SCAN+rVV10", "starting_structure": "a calculated one from the Open Quantum Materials Database"}, "ground_state": {"method": "r²SCAN+rVV10", "program": "dft", "energy_above_hull_meV_per_atom": 18, "magnetic_order": "none"}, "notes_on_the_results": {"notes": ["By Löwdin's projections, Sb1's valence shell holds 1.73 s and 4.36 p electrons, of which the p orbital along the axis of Vzz holds 1.61 electrons, and the two across it 1.37 each on average; Sb2's valence shell holds 1.73 s and 4.37 p electrons, of which the p orbital along the axis of Vzz holds 1.34 electrons, and the two across it 1.51 each on average. These counts move charge from anions to cations, so they compare only between sites with like neighbours, and to about 0.03 electron. In our tests such counts followed large changes of a gradient, but not always those of about 10%. In a few test crystals an s electron was worth about −19 mm/s of shift, and a p electron +1."]}, "run_times": {"this_property": ["r²SCAN+rVV10 single point with electric field gradients (8 atoms, 200 k-points): 53 s on 4 vCPUs (Intel Xeon).", "r²SCAN+rVV10 single point (8 atoms, 200 k-points): 63 s on 4 vCPUs (Intel Xeon).", "Together these used 7.7 vCPU-minutes."]}}